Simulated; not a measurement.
{"property": "core-level binding energies and their shifts (XPS)", "surface": "amorphous HfO₂ with 6.7 OH per nm²", "species": "GeCl4 (germanium tetrachloride), adsorbed whole. 1 of its Cl is bonded to 1 Hf of the surface; its Ge is bonded to 2 O of the surface. It accepts 2 hydrogen bonds.", "structure_from": "r²SCAN+rVV10 in our DFT code relaxed it, after a search with a learned potential. It's the lowest structure found in which the adsorbate stays whole, but the search also met a lower product of a reaction. In that functional it lies at -1.37 eV from the clean slab and the free adsorbate.", "series": ["Core levels after adsorption of the compounds MCl4 on amorphous HfO₂ with 6.7 OH per nm², changing the central atom M", "Core levels after adsorption of GeCl4 on hydroxylated amorphous oxides, changing the oxide"], "slab": "The slab was cut from a glass that the learned potential PET-MAD-S 1.6 quenched from the melt, and that r²SCAN+rVV10 relaxed to zero stress. Its lower part is held, and carries three split water molecules. That potential placed the water, and annealed the slab, and r²SCAN+rVV10 then chose among several forms. Here its cell has 63 O, 28 Hf, 14 H, Ge and 4 Cl in all, on 1.19 nm², which makes 0.84 of the added species per nm². This is one patch of 1.2 nm² of one glass, whose sites differ from each other and from other patches'.", "definition": "A binding energy is the energy that takes one electron out of that atom's core shell, with the other electrons relaxed and the nuclei held, as in the main line of an X-ray photoelectron spectrum (XPS). It counts from the clean face's vacuum level, with the substrate's own lines held where they are on the clean face, as spectra are aligned in practice. A measured spectrum counts from the sample's Fermi level, and so lies several eV lower, so it's the distances between the lines here, the substrate's included, that compare with one. A shift is this line less the other, so that a positive one is a higher binding energy. Its initial-state part is the change in the depth of the shell's Kohn–Sham level without a hole, and its final-state part is the rest, which is negative where the hole is better screened. Satellites, multiplets and vibrations are left out.", "method": "Plane-wave PAW DFT in VASP 6.6.1, in r²SCAN, HSE06 and PBEsol, all on that one structure, with a cutoff of 450 eV, real-space projectors, Gaussian smearing of 0.05 eV, the Γ point, and the Coulomb kernel cut off across the vacuum. The PAW files are O, Hf_sv_GW, H, Ge_d and Cl_GW. Each energy is the difference of two self-consistent total energies, with and without the hole (ΔSCF). The hole is spherical and has no spin, and the rest of the core is frozen. The runs have no spin. The electron leaves the slab. Our own classical correction turns the thin slab, with a hole in every cell, into a thick solid with one hole. It treats the hole as a charge in a layered dielectric (after Komsa and Pasquarello, Phys. Rev. Lett. 110, 095505, 2013), whose permittivity is the slab's own answer to a field in r²SCAN. With a hole the bands' fillings are held, with few or no empty bands, so VASP's warnings of too few bands and of their order are expected. The energy is minimised until a step gains under 3 meV, or for at most 16 steps (twice, if those still gain over 30), in PBEsol from the ground state's orbitals, and then in each other functional from the last one's. That aims at the state which grows out of the ground state, though where the hole pulls an empty level down, electrons can drift into it. Ge's 3d shell is in the valence, so a hole in its 3p shell stands in for one in 3d. Charges are Bader's, from critic2, and count the hole's own. They're only a rough guide to a shift, since a hole makes its atom's basin swell, and the border between two atoms of one element moves easily. So a species' gain of Bader electrons overstates what the hole draws from the slab, most of all where its atom is bonded to the surface. A bond here is a distance within about 0.4 Å of the sum of two covalent radii.", "scale": "The calculation gives only differences, so each functional is made to match one measured line of each element, which no shift depends on: Ge 3d5/2 at 36.85 eV in GeH4 gas (our estimate from the unresolved doublet's 36.9 eV in Perry and Jolly, 1973, on a later calibration); Cl 2p3/2 at 207.39 eV in HCl gas (as given by Beach, 1985); Hf 4f7/2 at 14.2 eV from the Fermi level in hafnium (as given by the X-Ray Data Booklet), with HSE06 made to match r²SCAN on HfCl4 gas instead; O 1s at 539.9 eV in H2O gas (as given by Ozaki et al., 2016). ", "known_errors": "Our lab check was on OH, water and small molecules on oxides, half of them on TiO₂. r²SCAN missed 14 measured shifts between two lines of one element in one sample by 0.30 eV on average, or 11% of their mean size (HSE06 by 0.31 eV and PBEsol by 0.29 eV), and by 1.1 at most, and had the right sign in 14 of the 14 of 0.2 eV or more. It missed 4 distances between lines of unlike elements by 0.34 eV on average, or 0.16% (HSE06 by 0.26 eV and PBEsol by 0.53 eV), and by 0.5 at most. That met our own marks. It had no case like this one, with such a species on this sort of substrate, so these values' errors may be larger. A transition metal's own line in a compound is less sure: r²SCAN missed 6 measured shifts of Ti, Cr, Fe and Co between gases by 0.45 eV on average, or 18% (HSE06 by 0.30 eV). The scale of Hf is set in a metallic crystal, and carries over to other materials less well. On such scales r²SCAN's binding energies of gases were off from measurements by -0.1 to +0.1 eV for Sn, -1.2 to -0.3 eV for Ti, -1.1 to -0.3 eV for Cr, +0.3 to +0.4 eV for Fe and +0.2 to +0.9 eV for Co (at most 0.3%), and no other element was tested. A distance between such a line and another element's has that error too, and shifts between like compounds should be surer. On the molecules by which we chose the PAW files, r²SCAN's shifts differed on average from those of all-electron PySCF, whose whole core relaxes, by 0.04 eV for Ge (1%; 5 molecules; 0.10 eV in the final-state part alone), 0.09 eV for Cl (3%; 7 molecules; 0.03 eV in the final-state part alone), 0.04 eV for Hf (2%; 3 molecules; 0.25 eV in the final-state part alone) and 0.03 eV for O (2%; 8 molecules; 0.05 eV in the final-state part alone). In tests on a few insulators and semiconductors, a line moved by 0.03 eV on average and 0.16 at most with the holes twice as far apart, at the same coverage (21 holes, in PBEsol); by 0.03 eV on average and 0.10 at most with a thicker slab (9 holes, in PBEsol); by 0.01 eV on average and 0.08 at most with a finer k-mesh (15 holes, in PBEsol); by 0.03 eV on average and 0.13 at most with a cutoff of 600 eV and exact projectors (9 holes, in r²SCAN). Between our thin slabs of one compound, the distance of the substrate's own lines from each other varies by up to about 0.4 eV (0.7 in SrTiO₃). No shift of a surface species from a free molecule was checked against measurements, and such a one also has the error of the face's vacuum level. The lines are for this coverage, and include the field of the species in the other cells. In three PBEsol tests outside metals, a quarter of the coverage moved a line by 0.14 to 0.37 eV, or 14 to 27% of the species' change to the vacuum level. A line also depends on its structure: bonds 0.02 Å shorter moved one molecule's Hf 4f by 0.22 eV.", "substrate": {"about": "Its own lines are of a hole on one atom near the clean slab's middle, which is only 6 Å under its outermost atoms, moved by their initial-state shifts to the mean of that element's atoms there.", "binding_energy_eV": {"Hf 4f7/2": {"r²SCAN": 20.53, "HSE06": 20.5, "PBEsol": 20.19}, "O 1s": {"r²SCAN": 534.35, "HSE06": 534.35, "PBEsol": 534.51}}, "standard_deviation_of_those_atoms'_levels_in_r²SCAN_eV": {"Hf": 0.2, "O": 0.3}, "electronic_permittivity_in_the_slab's_middle_in_r²SCAN": 4.4, "change_of_the_vacuum_level_from_the_clean_face's_in_r²SCAN_eV": 1.33}, "lines": [{"line": "Ge 3d5/2", "atom": "Ge1", "which_is": "Ge in GeCl4, bonded to 4 Cl, and to 2 O of the surface", "atoms_like_it_with_itself": 1, "bond_lengths_ang": {"Cl": [2.22, 2.27, 2.28, 2.38], "surface O": [1.92, 1.95]}, "height_over_the_clean_face's_outermost_heavy_atom_ang": 0.2, "binding_energy_eV": {"r²SCAN": 36.5, "HSE06": 36.68, "PBEsol": 36.29}, "shifts": [{"from": "free GeCl4's Ge bonded to 4 Cl", "eV": {"r²SCAN": -2.92, "HSE06": -2.84, "PBEsol": -2.96}, "initial-state_part_in_r²SCAN_eV": -1.69, "final-state_part_in_r²SCAN_eV": -1.23}], "in_r²SCAN": {"bader_charge_without_and_with_the_hole_e": [2.13, 2.16], "species'_gain_of_bader_electrons_with_the_hole": 0.28, "correction_for_the_hole's_images_already_included_eV": 2.94}}, {"line": "Cl 2p3/2", "atom": "Cl2", "which_is": "Cl in GeCl4, bonded to Ge, and to Hf of the surface", "atoms_like_it_with_itself": 1, "bond_lengths_ang": {"Ge": [2.38], "surface Hf": [2.71]}, "height_over_the_clean_face's_outermost_heavy_atom_ang": -0.5, "binding_energy_eV": {"r²SCAN": 203.1, "HSE06": 203.12, "PBEsol": 203.09}, "shifts": [{"from": "free GeCl4's Cl bonded to Ge", "eV": {"r²SCAN": -3.43, "HSE06": -3.42, "PBEsol": -3.42}, "initial-state_part_in_r²SCAN_eV": -2.07, "final-state_part_in_r²SCAN_eV": -1.36}], "in_r²SCAN": {"bader_charge_without_and_with_the_hole_e": [-0.62, 0.04], "species'_gain_of_bader_electrons_with_the_hole": 0.19, "correction_for_the_hole's_images_already_included_eV": 2.84}}, {"line": "Cl 2p3/2", "atom": "Cl3", "which_is": "Cl in GeCl4, bonded to Ge", "atoms_like_it_with_itself": 3, "bond_lengths_ang": {"Ge": [2.28]}, "hydrogen_bonds": ["accepted from O, 2.21 Å from the H"], "height_over_the_clean_face's_outermost_heavy_atom_ang": 0.4, "binding_energy_eV": {"r²SCAN": 203.02, "HSE06": 203.03, "PBEsol": 203.02}, "shifts": [{"from": "free GeCl4's Cl bonded to Ge", "eV": {"r²SCAN": -3.5, "HSE06": -3.5, "PBEsol": -3.49}, "initial-state_part_in_r²SCAN_eV": -2.23, "final-state_part_in_r²SCAN_eV": -1.27}], "in_r²SCAN": {"bader_charge_without_and_with_the_hole_e": [-0.58, 0.07], "species'_gain_of_bader_electrons_with_the_hole": 0.16, "range_of_the_like_atoms'_initial-state_shifts_from_this_one_eV": [-0.06, 0.08], "correction_for_the_hole's_images_already_included_eV": 2.96}}, {"line": "Hf 4f7/2", "atom": "Hf4", "which_is": "surface Hf bonded to 6 O, and to Cl of the species", "atoms_like_it_with_itself": 1, "bond_lengths_ang": {"O": [2.05, 2.05, 2.11, 2.18, 2.19, 2.21], "species Cl": [2.71]}, "height_over_the_clean_face's_outermost_heavy_atom_ang": -3.1, "binding_energy_eV": {"r²SCAN": 21.09, "HSE06": 21.09, "PBEsol": 20.69}, "shifts": [{"from": "the substrate's own line", "eV": {"r²SCAN": 0.56, "HSE06": 0.59, "PBEsol": 0.5}, "initial-state_part_in_r²SCAN_eV": 0.52, "final-state_part_in_r²SCAN_eV": 0.04}], "in_r²SCAN": {"bader_charge_without_and_with_the_hole_e": [2.66, 2.79], "correction_for_the_hole's_images_already_included_eV": 2.54}}, {"line": "O 1s", "atom": "O5", "which_is": "surface O bonded to H and Hf, and to Ge of the species", "atoms_like_it_with_itself": 2, "bond_lengths_ang": {"H": [0.97], "Hf": [2.16], "species Ge": [1.95]}, "height_over_the_clean_face's_outermost_heavy_atom_ang": -0.1, "binding_energy_eV": {"r²SCAN": 536.69, "HSE06": 536.7, "PBEsol": 536.65}, "shifts": [{"from": "the substrate's own line", "eV": {"r²SCAN": 2.34, "HSE06": 2.35, "PBEsol": 2.14}, "initial-state_part_in_r²SCAN_eV": 1.29, "final-state_part_in_r²SCAN_eV": 1.05}], "in_r²SCAN": {"bader_charge_without_and_with_the_hole_e": [-1.32, -0.83], "range_of_the_like_atoms'_initial-state_shifts_from_this_one_eV": [0.0, 0.11], "correction_for_the_hole's_images_already_included_eV": 2.88}}], "agreement_of_the_functionals": {"shifts_whose_sign_they_agree_on": 5, "shifts_whose_sign_they_disagree_on": 0, "their_mean_span": "0.09 eV, or 4% of the shifts' mean size"}, "clean_face's_top_atoms'_binding_energies_in_r²SCAN_eV": ["O bonded to H and 2 Hf, 2.6 Å deep: 535.39", "O bonded to H and 2 Hf, 1.3 Å deep: 536.52", "Hf bonded to 6 O, 3.3 Å deep: 20.79", "O bonded to H and Hf, 1.5 Å deep: 535.20", "Hf bonded to 7 O, 3.3 Å deep: 20.74", "O bonded to 3 Hf, 3.4 Å deep: 534.43", "O bonded to 4 Hf, 3.5 Å deep: 533.94", "O bonded to 4 Hf, 3.2 Å deep: 534.44"], "structure": {"about": "In Å, with z along the outward normal. The atoms with lines are numbered, and the rest of the species and the slab's nearest atoms follow.", "cell_ang": [[11.045, 0.0, 0.0], [-0.301, 10.819, 0.0], [0.0, 0.0, 25.0]], "atoms": ["Ge1 0.00 0.00 0.00", "Cl2 1.79 -1.38 -0.75", "Cl3 1.41 1.78 0.20", "Hf4 1.22 -0.62 -3.28", "O5 -1.11 -1.57 -0.28", "Cl 0.25 -0.67 2.10", "Cl -1.85 1.28 0.35", "H -1.04 -2.04 0.56", "O -0.14 0.38 -1.88", "O 0.55 -0.40 -5.21", "O 3.25 -0.41 -3.16", "O -0.37 -1.97 -2.93", "Hf -2.06 -2.51 -1.99", "O 2.05 -2.54 -3.92", "O 1.66 1.49 -3.78", "H -3.03 -0.18 -0.82", "H 0.23 3.15 -1.08", "H -0.41 1.30 -2.01", "H -0.45 -2.40 -3.87", "O -3.28 -0.78 -1.55", "H -0.30 -4.16 -0.65", "O -1.12 -4.30 -1.14", "H -3.55 3.33 -1.17", "O 0.05 3.66 -1.89", "Hf 4.00 -2.09 -4.14", "Hf 1.15 1.43 -5.93", "Hf 3.92 1.36 -3.94", "O -0.46 -3.00 -5.13", "O -3.10 3.47 -2.01", "O 3.17 0.87 -5.89"]}, "run_times": ["the ground state of a slab in VASP, in PBEsol and then r²SCAN and then HSE06, with its answer to a field (110 atoms): 2,291 s on 16 vCPUs (AMD EPYC).", "a core hole of a slab in VASP, in PBEsol and then r²SCAN and then HSE06, 5 runs (110 atoms): 1,352 to 1,840 s each on 16 vCPUs (AMD EPYC, Intel Xeon)."]}